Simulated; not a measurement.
{"formula": "C5H6N4O", "space_group": "P2_1", "property": "band gap under pressure", "method": {"name": "r²SCAN+rVV10, from cells of slightly less and more volume with the shape and atoms relaxed, at 0 K", "program": "dft", "known_error": "In our tests of r²SCAN on nine mostly stiff crystals without moments, the gap's dE/d ln V was on average 1.0 eV from the measured one and its dE/dP 7 meV per GPa, though a soft crystal's error per GPa can be many times that."}, "notes": ["Its molecules, chains or layers are only weakly bound to one another, so the modulus, and any slope per GPa, is rough.", "The remaining notes are on the crystal's structure and ground state.", "In a crystal of molecules, the gap in r²SCAN+rVV10 was typically 35 to 45% narrower than by G₀W₀ in our tests."], "values": {"gap_slope_with_pressure_meV_per_GPa": -129, "gap_slope_with_log_volume_eV": 2.33, "least_direct_gap_slope_with_log_volume_eV": 1.08, "hydrostatic_bulk_modulus_GPa": 18.1}, "structure": {"cell": {"a": 3.581, "b": 10.426, "c": 14.849, "beta": 93.48}, "sites": [["C", "2a", 0.007, 0, 0.3507], ["C", "2a", 0.1042, 0.8212, 0.4367], ["C", "2a", 0.1345, 0.2496, 0.9344], ["C", "2a", 0.1569, 0.1734, 0.011], ["C", "2a", 0.1631, 0.558, 0.7323], ["C", "2a", 0.1877, 0.0731, 0.4194], ["C", "2a", 0.2681, 0.8947, 0.5062], ["C", "2a", 0.391, 0.0901, 0.8534], ["C", "2a", 0.4138, 0.0134, 0.9311], ["C", "2a", 0.4789, 0.5455, 0.2336], ["H", "2a", 0.0191, 0.3461, 0.9357], ["H", "2a", 0.0578, 0.3182, 0.3035], ["H", "2a", 0.0564, 0.2063, 0.0745], ["H", "2a", 0.0775, 0.7179, 0.4434], ["H", "2a", 0.2288, 0.1753, 0.4105], ["H", "2a", 0.2717, 0.3831, 0.7902], ["H", "2a", 0.3183, 0.2028, 0.7001], ["H", "2a", 0.3669, 0.8531, 0.5702], ["H", "2a", 0.4368, 0.5156, 0.8533], ["H", "2a", 0.4792, 0.8051, 0.8046], ["H", "2a", 0.5049, 0.5846, 0.3678], ["H", "2a", 0.4705, 0.4174, 0.0707], ["O", "2a", 0.1929, 0.4006, 0.3165], ["O", "2a", 0.3664, 0.7193, 0.8176], ["N", "2a", 0.0285, 0.3731, 0.6407], ["N", "2a", 0.1914, 0.6827, 0.7349], ["N", "2a", 0.2516, 0.2087, 0.8557], ["N", "2a", 0.299, 0.0544, 0.0093], ["N", "2a", 0.2937, 0.4794, 0.7981], ["N", "2a", 0.3149, 0.0213, 0.497], ["N", "2a", 0.3152, 0.4338, 0.2321], ["N", "2a", 0.4769, 0.1229, 0.6946]], "relaxed_in": "r²SCAN+rVV10", "starting_structure": "a measured one from the Crystallography Open Database"}, "ground_state": {"method": "r²SCAN+rVV10", "program": "dft", "energy_above_hull_meV_per_atom": 293, "band_gap_eV": 2.24, "magnetic_order": "none"}, "notes_on_the_results": {"notes": ["With 2% less and more volume (steps of 0.02 in ln V), and the shape and atoms relaxed, the pressure changes by +0.39 and −0.33 GPa, which is a bulk modulus of 18.1 GPa. Each 1% of volume changes a by 0.66%, b by 0.18% and c by 0.17%, and the angles too.", "The r²SCAN+rVV10 gap changes by −48 meV when squeezed and by +45 meV when stretched, so dE/d ln V is 2.33 eV and dE/dP is −128.9 meV per GPa.", "The least direct gap changes by −22 meV when squeezed and by +22 meV when stretched, so its dE/d ln V is 1.08 eV and its dE/dP is −59.9 meV per GPa.", "The remaining notes are on the crystal's structure and ground state.", "Its volume ends 8% smaller than in the measured structure from which it began. The calculation leaves out thermal and zero-point expansion.", "Another structure of this formula, a measured one (COD 2239991) in space group P2_1/c, made of separate C₅H₆ON₄ molecules whose atoms are bonded differently, lies 11 meV per atom below the crystal."]}, "run_times": {"this_property": ["r²SCAN+rVV10 relaxation in a fixed cell, 9 runs (64 atoms, 72 k-points): from 35 s (1 step) to 2.2 min (6 steps) on 16 vCPUs, summing to 12 min.", "r²SCAN+rVV10 single point with band energies, 3 runs (64 atoms, 20 k-points, bands at 28 k-points): 23 to 31 s each on 16 vCPUs (Intel Xeon), summing to 80 s.", "Together these used 3.6 vCPU-hours."]}}